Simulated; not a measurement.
{"formula": "ZnSnF6", "space_group": "R-3", "property": "quasiparticle band gap", "method": {"name": "G₀W₀ from r²SCAN, without phonons or spin–orbit coupling, but for the values that name the coupling", "program": "dft", "known_error": "In our tests on 11 crystals to which it gave over 7 eV, G₀W₀ from r²SCAN missed the measured band gap by 0.45 eV on average and by up to 0.9, and was too wide in all five oxides and too narrow in three of four fluorides."}, "notes": ["For the gap with spin–orbit coupling, each band edge is moved as the coupling moves it in r²SCAN.", "Excitons absorb light below this gap: in our calculations on halides by 0.1 eV in a network with a narrow gap, as in PbI₂, and by 0.5 to 2.3 eV where the gap is wide or the complexes are separate, as in NaCl, LiF and Cs₂TiBr₆.", "The DFT code gives the quasiparticle levels, and our own scripts extrapolate them in plane waves and k-points and interpolate them onto a denser mesh of k-points.", "Coordinates of k are in the reciprocal axes of the conventional cell."], "caution": "Some of these results are doubtful; see the notes after them.", "values": {"band_gap_eV": 8.42, "gap_type": "direct, or nearly so", "valence_top_at": "Γ", "conduction_bottom_at": "Γ", "least_direct_gap_eV": 8.42, "numerical_error_eV": 0.08, "quasiparticle_weight_at_valence_top": 0.81, "quasiparticle_weight_at_conduction_bottom": 0.87, "gap_between_the_same_states_in_r²SCAN_eV": 4.65, "gap_between_the_same_states_with_bare_exchange_eV": 17.7, "band_gap_with_spin_orbit_eV": 8.41, "least_direct_gap_with_spin_orbit_eV": 8.41}, "structure": {"cell": {"a": 5.137, "c": 13.936}, "sites": [["Zn", "3a", 0, 0, 0], ["Sn", "3b", 0, 0, 0.5], ["F", "18f", 0.0037, 0.373, 0.2488]], "relaxed_in": "r²SCAN", "starting_structure": "a calculated one from the Materials Project"}, "ground_state": {"method": "r²SCAN", "program": "dft", "energy_above_hull_meV_per_atom": 0, "band_gap_eV": 4.65, "band_gap_with_spin_orbit_eV": 4.64, "magnetic_order": "none"}, "notes_on_the_results": {"notes": ["Other k-points, in another valley or along a flat band, lie so near an edge in energy that whether the gap is direct is too close to tell. Taken at face value, the valence band is 0.01 eV lower at the zone-boundary point k = (0, 0.5, 1) than at Γ.", "On 64 k-points, with the screening and the empty bands cut off at 100 eV, G₀W₀'s gap is an unconverged 8.38 eV. Extrapolating the mesh, from 27 and 64 points, changes that by −0.01 eV. Extrapolating the basis, by runs with harder PAW files and cutoffs of up to 400 eV on a coarser mesh, and by a remainder that is fitted to higher cutoffs in small cells, changes it by +0.05 eV. The numerical error is about ±0.08 eV, mostly from the basis.", "Leaving out phonons usually makes so wide a gap wider than the real one, but G₀W₀ itself can fall short here, and the two errors then partly cancel: against measured gaps with the phonons' narrowing removed, G₀W₀ from r²SCAN was 0.3 eV too narrow in MgO and 0.9 in LiF.", "Spin–orbit coupling changes r²SCAN's gap by under 0.02 eV."]}, "run_times": {"this_property": ["G₀W₀@r²SCAN quasiparticle energies with their ground state, 5 runs (8 atoms): from 7 s (4 k-points, 275 bands, 100 eV screening cutoff) to 26 s (4 k-points, 1,053 bands, 260 eV screening cutoff) on 4 vCPUs (Intel Xeon), summing to 86 s.", "G₀W₀@r²SCAN quasiparticle energies with their ground state (8 atoms, 4 k-points, 1,971 bands, 400 eV screening cutoff): 15 s on 16 vCPUs (Intel Xeon).", "r²SCAN single point with band energies (8 atoms, 98 k-points, bands at 13 k-points): 6 s on 4 vCPUs (Intel Xeon).", "r²SCAN+SOC single point with band energies (8 atoms, 98 k-points, with a search for the band edges over many further k-points): 9 s on 16 vCPUs (Intel Xeon).", "Together these used 13 vCPU-minutes."]}}